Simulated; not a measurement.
{"formula": "TiV2Ru5B2", "space_group": "P4/mbm", "property": "magnetic ground state among collinear orders", "method": {"name": "r²SCAN", "program": "dft", "known_error": "On metals of V to Ni other than oxides and halides in our tests, it told rightly whether a magnet has a net moment or is an antiferromagnet in 82 of 96, made strong magnets' net moments 14% too large on average, and gave moments to 13 of 22 that have no magnetic order. Its competing phases and elements may have used any of our builds. Put on one zero, their energies agreed within 0.13 meV per atom in nine of ten, but about one magnetic run in fifty ended in another state."}, "notes": ["The moments are spins alone, and a site's is that within a sphere whose radius is about 0.4 of its atom's shortest bond.", "A label such as Ru2 counts that element's sites, in the structure's order.", "Plain r²SCAN's moments in the antiferromagnetic metals that we tested were about right where the measured ones are large, but 1 to 2 μB too high where those are about 2 μB or less. Plain r²SCAN also gives moments, small or large, to many metals that have no magnetic order."], "caution": "Some of these results are doubtful; see the notes after them.", "structure": {"cell": {"a": 9.144, "c": 2.94}, "sites": [["Ti", "2a", 0, 0, 0], ["V", "4g", 0.177, 0.677, 0], ["Ru", "2c", 0, 0.5, 0.5], ["Ru", "8j", 0.0744, 0.2139, 0.5], ["B", "4g", 0.376, 0.876, 0]], "relaxed_in": "r²SCAN", "starting_structure": "a calculated one from the Alexandria database"}, "values": {"magnetic_order": "antiferromagnetic", "kind_of_order_is_decided_in_this_method": false, "net_moment_μB_per_formula_unit": 0.0, "site_moments_μB": {"V": [0.59, -0.59], "Ru2": [0.05, -0.05, 0.02, -0.02]}, "list_of_orders": [{"order": "the ground state's order (spins opposed in all of the V–V pairs at 4.58 Å, half at 4.76 Å and all at 6.74 Å)", "energy_meV_per_magnetic_atom": -8.0}, {"order": "spins opposed in all of the V–V pairs at 4.58 Å, half at 4.76 Å and none at 6.74 Å", "energy_meV_per_magnetic_atom": -6.6}, {"order": "spins opposed in half of the V–V pairs at 4.58 Å, half at 4.76 Å and half at 6.74 Å", "energy_meV_per_magnetic_atom": -5.3}, {"order": "spins opposed in none of the V–V pairs at 4.58 Å, all at 4.76 Å and none at 6.74 Å", "energy_meV_per_magnetic_atom": -4.9}, {"order": "parallel spins", "energy_meV_per_magnetic_atom": 0}]}, "ground_state": {"method": "r²SCAN", "program": "dft", "energy_above_hull_meV_per_atom": 80}, "notes_on_the_results": {"notes": ["By their coarse meshes of k-points, the list's energies can be several meV off.", "The magnetic order is undecided, since the lowest states are too close to rank with confidence. One of them has a net moment of 0.4 μB per formula unit, and the values are for another. Spins are parallel out to 2.94 Å, and opposed in all of the V–V pairs at 4.58 Å and in half at 4.76 Å. The spins form alternating (100) layers, 1.3 to 3.2 Å apart.", "This is the lowest state found from 12 collinear starts. The list's distances and energies, per V, are from rougher runs with fewer k-points, on the structure relaxed from parallel spins. With the two compared states relaxed and with the full k-points, this state lies 8.4 meV per V below parallel spins. The list leaves out further states, from −4.6 up."]}}